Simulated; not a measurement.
{"property": "migration barrier of a dopant or an impurity", "host": "ZnSe", "host_structure": "zinc-blende", "guest": "Ga", "defect": "interstitial Ga", "charge": 3, "unpaired_electrons": 0, "choice_of_charge": "A rough first look in r²SCAN tried the charges +3 and +1. This one was taken as the lowest of those over part of the gap. It needn't be the stable one at a given Fermi level.", "definition": "The highest point of the lowest path that was found on which the guest can travel without end in at least one direction, counted from the defect's lowest form (a form is a relaxed local minimum), at a fixed charge and spin. As for diffusion in equilibrium, the path needn't pass through that form, though a guest that starts there has to get out of it first. The guest may take a host atom's site while that atom stays beside it (within 3.3 Å for the lowest form, unless the path has a lower one, and about 4.7 Å on the way, or 0.3 Å more in the larger cell). It leaves out the energy to form the defect, and any trapping at others.", "method": "Plane-wave PAW DFT in our DFT code, on the host's r²SCAN lattice, with the supercell fixed and all atoms free. Forms were relaxed from many starts and joined by climbing-image elastic bands, in r²SCAN at 420 eV, in 64 sites with 2×2×2 k-points. The search then went on from its low forms and hops in 128 sites with one mean-value k-point. In all it took 66 relaxations and 35 bands in r²SCAN. r²SCAN's barrier is from single points on the deciding structures, at 520 eV with 2×2×2 k-points. HSE06's adds to each of those the change from r²SCAN to HSE06 in the 64-site cell, where both relaxed the forms and the bands. HSE06 had no search of its own. The barrier has no spin polarisation. Single points at 420 eV, with the searches' k-points, then tested the lowest form and the highest saddle against r²SCAN's triplet and, if that lay under 2.5 eV above, against a start with opposite spins. Warnings about magnetism can come from those. A charged cell has a uniform background, and no correction, which would nearly cancel in a barrier. There is no zero-point, thermal, spin–orbit or added dispersion term.", "known_errors": "Against measured barriers of interstitials, r²SCAN missed 13 in covalent semiconductors, mostly silicon, by 0.11 eV on average (at worst 0.75 too low); 5 of H, Li and He in TiO₂, SnO₂ and In₂O₃ by 0.42 eV on average (at worst 1.15 too low); and 10 loosely measured ones, most in nitrides, by 0.43 eV on average (at worst 1.15 too low). HSE06 did about as well. None was of a halogen or in HfO₂, ZrO₂ or Al₂O₃, and a measured barrier can include trapping or be along a harder direction. The search can miss a lower form or path. A second one, with other random starts and twice the effort, moved 3 of 97 barriers by over 0.1 eV. VASP, on the same structures, came within 0.02 eV of 18 r²SCAN barriers of closed-shell defects in hosts with a gap, on average, and 0.11 at worst.", "migration_barrier_eV": {"r2SCAN": 1.9, "HSE06": 1.97}, "r2SCAN_barrier_is_for_travel": "in all three dimensions", "directions": {"about": "These are r²SCAN's as relaxed, and those by extent count from form A. Directions and planes are in the conventional cell, and stand for their equivalents, which together may span more dimensions than one path does. All but the lowest had a lighter search, and so are upper bounds.", "r2SCAN_barriers_by_extent_of_travel_eV": {"in all three dimensions": 1.89}, "if_it_never_rests_on_a_host_site": {"r2SCAN_barrier_eV": 1.17, "from_a_form_whose_r2SCAN_energy_is_eV": 0.74, "which_is": "Ga between the sites. Nearest to the guest are 4 Se at 2.41 to 2.42 Å."}}, "path": {"about": "Structures and energies here are r²SCAN's as relaxed, before the final single points, and energies count from form A. A letter stands for all of a form's copies by symmetry, and a hop may be taken either way. Up to five of the lowest forms are listed, with those on the path. Other atoms than those named may lie well off their sites.", "forms": {"A": {"r2SCAN_energy_eV": 0.0, "is": "Ga on a site of Zn, with a displaced Zn atom 5.0 Å from it. Nearest to the guest are 4 Se at 2.42 to 2.44 Å."}, "B": {"r2SCAN_energy_eV": 0.22, "is": "Ga on a site of Zn, with a displaced Zn atom 3.1 Å from it. Nearest to the guest are 4 Se at 2.40 to 2.49 Å."}, "C": {"r2SCAN_energy_eV": 0.74, "is": "Ga between the sites. Nearest to the guest are 4 Se at 2.41 to 2.42 Å."}, "D": {"r2SCAN_energy_eV": 1.91, "is": "Ga between the sites. Nearest to the guest are 4 Zn at 2.71 to 2.74 Å and 6 Se at 2.72 to 2.83 Å."}}, "hops": [{"hop": 1, "between": ["A", "B"], "largest_moves": "Zn by 4.0 Å", "r2SCAN_energies_along_it_eV": [0.0, 0.24, 0.48, 0.73, 0.94, 1.01, 0.96, 0.77, 0.58, 0.32, 0.22]}, {"hop": 2, "between": ["C", "A"], "largest_moves": "Zn by 4.8 Å and Ga by 2.8 Å", "r2SCAN_energies_along_it_eV": [0.74, 1.07, 1.65, 1.89, 1.73, 1.49, 1.03, 0.89, 0.57, 0.25, 0.0], "is_the_highest": true}], "a_sequence_of_hops_that_repeats": [1, 2, 2, 1], "at_the_highest_saddle": "Nearest to the guest are 4 Se at 2.35 to 2.81 Å and 2 Zn at 2.76 to 2.87 Å."}, "r2SCAN_as_relaxed_by_sites_in_the_supercell_eV": {"64": 1.66, "128": 1.89, "64, for the larger cell's form and saddle": 1.89}, "structures": {"about": "The cells are the host's r²SCAN ones. The atoms are those within 4.5 Å of the guest, in Å from it, as r²SCAN relaxed them. The saddle needn't lie beside the lowest form.", "space_group": "F-43m (216)", "conventional_cell_ang": [[5.666, 0.0, 0.0], [0.0, 5.666, 0.0], [0.0, 0.0, 5.666]], "supercell_ang": [[0.0, 11.332, 11.332], [11.332, 0.0, 11.332], [11.332, 11.332, 0.0]], "lowest_form": ["Ga 0.00 0.00 0.00", "Se 1.40 -1.40 -1.40", "Se -1.39 1.40 -1.42", "Se -1.39 -1.42 1.40", "Se 1.43 1.40 1.40", "Zn 2.84 0.05 -2.84", "Zn 2.84 -2.84 0.05", "Zn -0.05 -2.85 -2.85", "Zn 0.11 2.86 2.86", "Zn -2.86 2.86 -0.11", "Zn -2.86 -0.11 2.86", "Zn -2.87 -2.88 -0.03", "Zn -2.87 -0.03 -2.88", "Zn 2.88 -0.03 2.88", "Zn 2.88 2.88 -0.03", "Zn 0.03 2.88 -2.87", "Zn 0.03 -2.87 2.88"], "highest_saddle": ["Ga 0.00 0.00 0.00", "Se 2.23 -0.21 -0.71", "Se -0.77 -0.08 2.31", "Se -0.70 2.47 -0.53", "Zn 0.18 2.14 1.73", "Se -0.72 -2.66 -0.55", "Zn 0.77 -1.54 -2.30", "Zn -2.49 -1.56 0.80", "Zn -2.35 1.21 -2.12", "Se -0.76 -0.07 -3.48", "Se -3.72 -0.06 -0.58", "Zn 3.59 -1.59 0.92", "Zn 0.76 -1.57 3.79", "Se 2.10 -2.91 2.29", "Zn 3.58 1.47 -2.08", "Se 2.23 2.90 2.44", "Zn 0.66 -4.27 0.86"]}, "warnings_in_any_run_including_those_set_aside": {"cutoff_below_recommended": "The cutoff of 420 eV is below the recommended 500 eV.", "lost_moment": "An atom or the cell lost its initial magnetic moment."}, "run_times": ["a first look at one charge, with several r²SCAN relaxations side by side, in our DFT code (65 atoms): 747 s on 16 vCPUs (AMD EPYC).", "a stretch of the search, which is many r²SCAN relaxations and elastic bands, in our DFT code, 4 runs (65 to 129 atoms): 3,626 to 6,451 s each on 16 vCPUs (AMD EPYC).", "r²SCAN single point, in our DFT code, 2 runs (65 atoms): 88 to 99 s each on 16 vCPUs (AMD EPYC).", "r²SCAN single point, at the higher cutoff and on the finer mesh, in our DFT code, 3 runs (129 atoms): 207 to 241 s each on 16 vCPUs (AMD EPYC).", "relaxations in r²SCAN and then in HSE06, in our DFT code (65 atoms): 233 s on 16 vCPUs (AMD EPYC).", "elastic bands in r²SCAN and then in HSE06, with their ends' relaxations, in our DFT code, 2 runs (65 atoms): 1,857 to 2,022 s each on 16 vCPUs (AMD EPYC).", "HSE06 single point, in our DFT code (65 atoms): 298 s on 16 vCPUs (AMD EPYC).", "r²SCAN single points that test a closed shell against spin-polarised states, in our DFT code (129 atoms): 407 s on 16 vCPUs (AMD EPYC).", "r²SCAN and HSE06 single points that test a closed shell against spin-polarised states, in our DFT code, 2 runs (65 atoms): 829 to 1,049 s each on 16 vCPUs (AMD EPYC)."]}